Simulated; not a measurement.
{"formula": "BaNbAsO6", "space_group": "P312", "property": "spin–orbit splittings at the band edges", "method": {"name": "r²SCAN with spin–orbit coupling", "program": "dft", "known_error": "In our tests on 11 semiconductors with no atom heavier than tellurium, r²SCAN's split-off energies were typically 5% under the measured ones (in Carrier and Wei, arXiv:cond-mat/0403409), while its gaps are usually too narrow, and its spin splittings have had only one test against measurement (Sakano et al., arXiv:1205.3005)."}, "notes": ["The bands, and so the gap, were made self-consistent with spin–orbit coupling, with no atom moved.", "Coordinates of k are in the reciprocal axes of the conventional cell.", "The remaining notes are on the crystal's structure and ground state.", "The gap in r²SCAN is typically 20 to 30% too narrow, by our tests."], "values": {"r²SCAN_gap_without_the_coupling_eV": 2.63, "r²SCAN_gap_with_the_coupling_eV": 2.62, "valence_top_at": "near k = (0.02, 0, 0)", "conduction_bottom_at": "Γ", "valence_spin_splitting_meV": 7, "valence_spin_splitting_coefficient_α_eV_Å": 0.13, "conduction_spin_splitting_meV": 0, "conduction_spin_splitting_coefficient_α_eV_Å": "under 0.05"}, "structure": {"cell": {"a": 5.168, "c": 5.723}, "sites": [["Ba", "1a", 0, 0, 0], ["Nb", "1d", "1/3", "2/3", 0.5], ["As", "1f", "2/3", "1/3", 0.5], ["O", "6l", 0.4022, 0.021, 0.3136]], "relaxed_in": "r²SCAN", "starting_structure": "a calculated one from the Alexandria database"}, "ground_state": {"method": "r²SCAN", "program": "dft", "energy_above_hull_meV_per_atom": 74, "magnetic_order": "none"}, "notes_on_the_results": {"notes": ["Without the coupling, neither edge is a threefold level that lies clear of the other bands, so no split-off energy is given.", "Spins at the valence edge: the band's two branches lie 7.4 meV apart. The edge lies 0.029 Å⁻¹ from Γ, where time reversal makes them meet, and 1.9 meV higher than the band there. Near Γ they part by 2αk, with a linear coefficient α of 0.13 eV Å across [0 0 1] and next to nothing along it. The spins point towards the point or away from it, in a radial pattern. Their component along any one axis makes up at most 50% of their squared length, with each direction of k weighted by its splitting squared. Rashba's pattern makes up 0% of the spins' squared length, with the same weights.", "Spins at the conduction edge: the band's two branches lie within 1 meV of each other. Near Γ they have no splitting that is linear in k, or one with a coefficient under 0.05 eV Å. The fit gives about 0.014, which is too small to be resolved here.", "The remaining notes are on the crystal's structure and ground state.", "The crystal lies 74 meV per atom above another structure of this formula, one built by analogy with a form of BaVAsO₆, in space group P2_1/c."]}, "run_times": {"this_property": ["r²SCAN+SOC single point with band energies (9 atoms, 81 k-points, with a search for the band edges over many further k-points): 15 s on 16 vCPUs (AMD EPYC)."]}}